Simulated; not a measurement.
{"formula": "CsKCdF4", "space_group": "I4mm", "property": "electric field gradients and quadrupole couplings", "method": {"name": "r²SCAN", "program": "dft", "known_error": "In our tests on 74 crystals, 83 quadrupole couplings of various elements lay typically 10% from the measured ones, and within 25% four times in five, though small ones can be far off."}, "notes": ["The gradients are for atoms at rest. Vzz is the tensor's principal value of largest size. A coupling is the size of eQVzz/h, for the isotope's tabulated quadrupole moment Q (Stone, IAEA, INDC(NDS)-0833, 2021). A site's number counts its element's sites in the structure's order.", "The remaining notes are on the crystal's structure and ground state.", "The gap of a halide in r²SCAN is typically 25 to 35% too narrow, by our tests."], "values": {"sites": {"Cs": {"Vzz_1e21_V_per_m2": -5.19, "asymmetry": 0.0, "isotope": "133Cs", "quadrupole_coupling_size_MHz": 0.431, "highest_NQR_line_MHz": 0.092}, "K": {"Vzz_1e21_V_per_m2": -0.41, "asymmetry": 0.0, "Vzz_axis": "along c (towards a neighbouring F)", "isotope": "39K", "quadrupole_coupling_size_MHz": 0.603, "highest_NQR_line_MHz": 0.302}, "Cd": {"Vzz_1e21_V_per_m2": -3.55, "asymmetry": 0.0}, "F1": {"Vzz_1e21_V_per_m2": 5.65, "asymmetry": 0.0}, "F2": {"Vzz_1e21_V_per_m2": 3.4, "asymmetry": 0.0}, "F3": {"Vzz_1e21_V_per_m2": 7.33, "asymmetry": 0.08}}}, "structure": {"cell": {"a": 4.428, "c": 14.052}, "sites": [["Cs", "2a", 0, 0, 0], ["K", "2a", 0, 0, 0.2879], ["Cd", "2a", 0, 0, 0.6475], ["F", "2a", 0, 0, 0.4888], ["F", "2a", 0, 0, 0.8034], ["F", "4b", 0, 0.5, 0.1574]], "relaxed_in": "r²SCAN", "starting_structure": "a calculated one from the Alexandria database"}, "ground_state": {"method": "r²SCAN", "program": "dft", "energy_above_hull_meV_per_atom": 32, "magnetic_order": "none"}, "run_times": {"this_property": ["r²SCAN single point with electric field gradients (7 atoms, 288 k-points): 13 s on 4 vCPUs (Intel Xeon)."]}}